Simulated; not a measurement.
{"formula": "FeAu4", "space_group": "I4/m", "property": "magnetic ground state among collinear orders", "method": {"name": "r²SCAN", "program": "dft", "known_error": "On metals of V to Ni other than oxides and halides in our tests, it told rightly whether a magnet has a net moment or is an antiferromagnet in 82 of 96, made strong magnets' net moments 14% too large on average, and gave moments to 13 of 22 that have no magnetic order. Its competing phases and elements may have used any of our builds. Put on one zero, their energies agreed within 0.13 meV per atom in nine of ten, but about one magnetic run in fifty ended in another state."}, "notes": ["The moments are spins alone, and a site's is that within a sphere whose radius is about 0.4 of its atom's shortest bond.", "The values with spin–orbit coupling rest on a further run, with no atom moved and the spins started along c. All the others leave it out.", "r²SCAN puts the magnetic metals Cr, Fe and Co too low in energy beside many of their compounds, so one that has been made can seem unstable, most of all where that element is among its competing phases.", "Plain r²SCAN's moments in the antiferromagnetic metals that we tested were about right where the measured ones are large, but 1 to 2 μB too high where those are about 2 μB or less. Plain r²SCAN also gives moments, small or large, to many metals that have no magnetic order."], "caution": "Some of these results are doubtful; see the notes after them.", "values": {"magnetic_order": "antiferromagnetic", "kind_of_order_is_decided_in_this_method": true, "net_moment_μB_per_formula_unit": 0.0, "site_moments_μB": {"Fe": [3.38, -3.38]}, "with_spin_orbit": {"sizes_of_spin_moments_μB": {"Fe": 3.38}}, "without_it_on_the_same_k_points": {"sizes_of_spin_moments_μB": {"Fe": 3.37}}, "list_of_orders": [{"order": "spins opposed in all of the Fe–Fe pairs at 4.05 Å, half at 4.97 Å and all at 6.42 Å", "energy_meV_per_magnetic_atom": -20}, {"order": "the ground state's order (spins opposed in all of the Fe–Fe pairs at 4.05 Å, half at 4.97 Å and half at 6.42 Å)", "energy_meV_per_magnetic_atom": -6.2}, {"order": "parallel spins", "energy_meV_per_magnetic_atom": 0}, {"order": "spins opposed in all of the Fe–Fe pairs at 4.05 Å, half at 4.97 Å and none at 6.42 Å", "energy_meV_per_magnetic_atom": 8.6}]}, "measured": ["Measured on FeAu4 (alloy, Fm-3m): saturation moment per atom 0.52 μB (saturation magnetisation at 5 K)."], "structure": {"cell": {"a": 6.478, "c": 3.981}, "sites": [["Fe", "2a", 0, 0, 0], ["Au", "8h", 0.2058, 0.3978, 0]], "relaxed_in": "r²SCAN", "starting_structure": "a calculated one from the Alexandria database"}, "ground_state": {"method": "r²SCAN", "program": "dft", "energy_above_hull_meV_per_atom": 52}, "notes_on_the_results": {"notes": ["By their coarse meshes of k-points, the list's energies can be several meV off.", "Spins are opposed in all of the Fe–Fe pairs at 3.98 Å and in half at 4.99 Å. The spins form alternating (101) layers, 3.4 Å apart.", "This is the lowest state found from seven collinear starts. The list's distances and energies, per Fe, are from rougher runs with fewer k-points, on the structure relaxed from parallel spins. With the two compared states relaxed and with the full k-points, this state lies 22 meV per Fe below parallel spins. The order that is lowest in the list ends 2.7 meV per Fe above this one. The list leaves out further states, from +36 up.", "By our own fit to the orders' energies, the couplings compete. So a non-collinear order, which this search leaves out, may be lower.", "In its magnetic order, a distortion strains the crystal by up to 1.6% and shifts atoms by up to 0.01 Å, which is averaged out in the structure that is given."]}}